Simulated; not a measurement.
{"formula": "MnIn2I8", "space_group": "C2/m", "property": "magnetic ground state among collinear orders", "method": {"name": "r²SCAN+U+rVV10 (U = 1.7 eV on Mn)", "program": "dft", "known_error": "On oxides and halides with a U in our tests, it told rightly whether a magnet has a net moment or is an antiferromagnet in 158 of 184, missed measured ordered moments by 0.3 μB on average, and gave an order to 10 of 11 that really have none. Its competing phases and elements may have used any of our builds. Put on one zero, their energies agreed within 0.13 meV per atom in nine of ten, but about one magnetic run in fifty ended in another state."}, "notes": ["The moments are spins alone, and a site's is that within a sphere whose radius is about 0.4 of its atom's shortest bond.", "The values with spin–orbit coupling rest on a further run, with no atom moved and the spins started along c. All the others leave it out.", "In our tests on five chlorides and bromides, the gap in r²SCAN with a U was up to 1.5 eV too narrow.", "With spin–orbit coupling a gap in r²SCAN+U+rVV10 is usually too narrow, so it needn't be nearer the real one than the gap without."], "caution": "Some of these results are doubtful; see the notes after them.", "values": {"magnetic_order": "antiferromagnetic", "kind_of_order_is_decided_in_this_method": false, "net_moment_μB_per_formula_unit": 0.0, "site_moments_μB": {"Mn": [4.63, -4.63]}, "with_spin_orbit": {"sizes_of_spin_moments_μB": {"Mn": 4.63}}, "without_it_on_the_same_k_points": {"sizes_of_spin_moments_μB": {"Mn": 4.63}}, "list_of_orders": [{"order": "the ground state's order (spins opposed in all of the Mn–Mn pairs at 7.03 Å, none at 8.57 Å and all at 8.62 Å)", "energy_meV_per_magnetic_atom": -0.5}, {"order": "spins opposed in all of the Mn–Mn pairs at 7.03 Å, all at 8.57 Å and half at 8.62 Å", "energy_meV_per_magnetic_atom": -0.5}, {"order": "spins opposed in none of the Mn–Mn pairs at 7.03 Å, all at 8.57 Å and half at 8.62 Å", "energy_meV_per_magnetic_atom": -0.3}, {"order": "spins opposed in none of the Mn–Mn pairs at 7.03 Å, none at 8.57 Å and all at 8.62 Å", "energy_meV_per_magnetic_atom": -0.3}, {"order": "parallel spins", "energy_meV_per_magnetic_atom": 0}]}, "structure": {"cell": {"a": 14.959, "b": 8.572, "c": 7.031, "beta": 91.49}, "sites": [["Mn", "2a", 0, 0, 0], ["In", "4i", 0.1722, 0, 0.6041], ["I", "4i", 0.1747, 0, 0.2148], ["I", "4i", 0.3433, 0, 0.7289], ["I", "8j", 0.0744, 0.2414, 0.759]], "relaxed_in": "r²SCAN+U+rVV10 (U = 1.7 eV on Mn)", "starting_structure": "a calculated one from the Alexandria database"}, "ground_state": {"method": "r²SCAN+U+rVV10", "program": "dft", "energy_above_hull_meV_per_atom": 32}, "notes_on_the_results": {"notes": ["By their coarse meshes of k-points, the list's energies can be several meV off.", "The crystal's relaxation moved far from the starting structure.", "Another structure of this formula, one from Alexandria in space group C2/c, lies 8 meV per atom below the crystal.", "The magnetic order is undecided, since the lowest states are too close to rank with confidence. One of them has a net moment of 5.0 μB per formula unit, and the values are for another. Spins are opposed in all of the Mn–Mn pairs at 7.03 Å and in none at 8.57 Å. With its spins parallel, the net moment is 5.00 μB per formula unit, which counts the spin outside the spheres too. The spins lie 7.0 Å or more apart and hardly couple, so they would be paramagnetic at all but the lowest temperatures.", "This is the lowest state found from ten collinear starts. The list's distances and energies, per Mn, are from rougher runs with fewer k-points, on the structure relaxed from parallel spins. With the full k-points, and relaxed only where that promised a gain, this state lies 0.5 meV per Mn below parallel spins. Relaxing this order promised next to no gain, so its structure is the one to which the parallel start relaxed. In the rougher runs, an opposed order at −0.5 meV per Mn has a gap in r²SCAN+U+rVV10 that is 0.06 eV wider than parallel spins'. The list leaves out further states, from −0.2 up.", "The ground state's band edges weren't searched for again with spin–orbit coupling, so its gap with that may be too wide."]}}